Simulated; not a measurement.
{"step": "Ti(CH3)(NH3)Cp2* → Ti(CH3)(NH2)Cp2* + H*", "abbreviations": {"Cp": "cyclopentadienyl, C5H5"}, "face": "TiN(100)", "about": "Part of a network of reactions for the thermal atomic layer deposition of TiN on itself. The slab was cut from the crystal at rev-vdW-DF2's lattice (a = 4.230 Å), and is 6.4 Å thick, with its lowest 50% of atoms held and N and Ti outermost. In rev-vdW-DF2 it had the lowest surface energy of 6 endings with the film's own formula, of 6 low-index faces that aren't polar, each in its smallest cell. In rev-vdW-DF2's tests of this slab with Cl, CO and an adatom, a finer k-mesh than the energies' moved an energy of adsorption by up to 0.03 eV (1.4%), a wider cell (where the site was the same) by 0.010 eV (0.5%), and more held layers by 0.12 eV (6.2%), where the percentages are of those energies' mean size. Its low work function can bring the program's warning of density in the vacuum, but 7.5 Å more vacuum moved the energies of NH₃, NH₂ and Br by under 0.001 eV (0.1% of their binding). Vibrations are taken on a rigid slab, so by the reduced mass the stretch of a bond to one of its N, other than H's, can be a quarter or more too low.", "method": "Plane-wave PAW DFT in our DFT code. rev-vdW-DF2 made the structures and vibrations, from starts that learned potentials proposed, and r²SCAN+rVV10, optB88-vdW and RPBE are single points on those structures. optB88-vdW is close kin to rev-vdW-DF2, so their agreement shows little, and RPBE has no dispersion, so it binds large fragments too weakly. A star marks what is adsorbed. Each fragment is alone in its cell on a clean face, where a film that grows is crowded and rough. Energies are electronic, with no zero-point energy unless they say so. The slab is Ti60N60, with its lowest 60 atoms held, in a cell of 1.34 nm² by 27.5 Å, with a dipole correction. Its k-mesh is 2×2 shifted for structures and 2×2 shifted for energies, which are extrapolated from a Gaussian smearing of 0.2 eV. Each energy had a search for lower electronic states. rev-vdW-DF2's also tested for a magnet, and the other methods have spin only where it found one. Wavenumbers are with the slab held still, so by the reduced mass the stretch of a bond to one of its atoms is too low, by up to about half where that atom is much the lighter. Reactants and products are each at their lowest found, and apart, from runs that aren't among those timed here. Atoms count as bonded within 1.22 times the sum of their covalent radii plus 0.1 Å, and hollows of different stacking aren't told apart.", "search": "The learned potential PET-MAD began 18 scans and 40 guesses with the bonds half made, and refined the lowest, which it also tried at 24 other places. Another learned potential climbed from 32 copies of the lowest tops. DFT tried 4 of the lowest paths, and a lower one may exist. Moves between sites and conformers are taken to be faster than the step. One calculator jumped between all these structures, which is the likely cause of any warning on its trajectory's energy.", "known_errors": ["Against 15 barriers of small molecules on Ru, Rh, Ir and NiAl, derived from measurements (three are those of functionals that match molecular beams, one of them RPBE), the mean absolute error was 0.41 eV (46% of the mean size) in rev-vdW-DF2, 0.50 (55%) in r²SCAN+rVV10, 0.35 (39%) in optB88-vdW and 0.16 (18%) in RPBE. On average rev-vdW-DF2 put the 7 from the gas 0.56 eV (77%) too low, the 5 splittings on the surface 0.29 eV (31%) too low and the 3 recombinations 0.28 eV (22%) too high. In rev-vdW-DF2, 29 differences between them of over 0.2 eV (0.87 on average) were 58% off, and 86% had the right sign. So rev-vdW-DF2 missed our pass mark (0.2 eV and 25%, with differences under 50% off and 85% right in sign). RPBE met it. Trends between faces are barely tested. No measured case had a halogen, a precursor or a large ligand, or was on Mo or a silicide.", "In all 26 whole reactions that were checked against tabulated enthalpies (of metal halides, carbonyls and RuO₄), all four methods put the way from the gaseous precursor to the film too far uphill, by a mean 1.6 to 1.9 eV a molecule (47% to 57% of the mean size). Their spread doesn't show this error, and how it's shared among the steps is unknown.", "A random 162 steps were searched again on PET-MAD alone, about three times as hard and from another seed. In rev-vdW-DF2 its top was over 0.1 eV lower (about 14% of a typical barrier) in 24, and that much higher in 11. Only 10 of the lower ones were converged saddles that lead to the products, and those were at most 0.5 eV lower.", "As a test of the program alone, VASP made r²SCAN+rVV10 single points on the same structures for 1099 steps of smaller fragments without spin. Its barriers differed from our DFT code's by a mean 0.004 eV (0.6% of their mean size), and by at most 0.03."], "outcome": "The top is a saddle that was converged on DFT's forces, with a negative curvature along its mode. DFT relaxations from its two sides gave the structures before and after it. Those could stop at 0.05 eV/Å, so either may be a shelf and no true minimum.", "top_above_the_reactants_eV": {"rev-vdW-DF2": 0.56, "r²SCAN+rVV10": 0.63, "optB88-vdW": 0.59, "RPBE": 0.9, "range": "0.34 eV, 51% of their mean size (0.07 eV without RPBE)"}, "reaction_energy_eV": {"rev-vdW-DF2": -0.21, "r²SCAN+rVV10": -0.28, "optB88-vdW": -0.32, "RPBE": 0.13, "range": "0.45 eV, 191% of their mean size (0.11 eV without RPBE)", "signs": "differ, but only by RPBE's"}, "rates": {"about": "By transition-state theory, at kT/h over the highest in free energy of the top and the two sides, with no tunnelling, diffusion or count of equivalent paths. Where two fragments meet, a constant is per site, and is to be multiplied by both coverages. The adsorbate's atoms vibrate harmonically on a rigid slab, with imaginary modes and those under 50 cm⁻¹ raised to that, which understates the entropy of what is loosely bound.", "°C": [200, 300, 400], "forward": {"rev-vdW-DF2_zero_point_change_to_the_top_eV": -0.15, "rev-vdW-DF2_prefactor_over_the_top_at_300_°C_per_s": "2.0e+12", "log10_rate_constant_per_s": {"rev-vdW-DF2": [7.9, 8.7, 9.3], "r²SCAN+rVV10": [7.2, 8.1, 8.8], "optB88-vdW": [7.5, 8.4, 9.0], "RPBE": [4.3, 5.7, 6.7], "range": [3.6, 3.0, 2.6], "range_without_RPBE": [0.7, 0.6, 0.5]}}, "backward": {"rev-vdW-DF2_zero_point_change_to_the_top_eV": 0.01, "rev-vdW-DF2_prefactor_over_the_top_at_300_°C_per_s": "4.9e+12", "log10_rate_constant_per_s": {"rev-vdW-DF2": [4.4, 5.9, 6.9], "r²SCAN+rVV10": [2.9, 4.6, 5.8], "optB88-vdW": [2.9, 4.6, 5.8], "RPBE": [4.4, 5.9, 6.9], "range": [1.5, 1.3, 1.1], "range_without_RPBE": [1.5, 1.3, 1.1]}}}, "in_rev-vdW-DF2": {"apart": {"Ti(CH3)(NH3)Cp2*": "no bond to the slab", "Ti(CH3)(NH2)Cp2*": "N to 1 Ti", "H*": "H to 1 Ti"}, "along_the_path": {"before": {"eV_against_the_top_on_the_structures_mesh": -0.54, "parting_N26–H29_Å": 1.04, "bonded": "no bond to the slab"}, "top": {"eV_against_the_top_on_the_structures_mesh": 0.0, "parting_N26–H29_Å": 1.39, "bonded": "N to 1 Ti; H to 1 N and 1 Ti"}, "after": {"eV_against_the_top_on_the_structures_mesh": -0.28, "parting_N26–H29_Å": 2.12, "bonded": "N to 1 Ti; H to 1 N"}}, "at_the_top": {"bonds_to_the_slab_Å": {"N26–Ti(s)": [2.6], "H29–N(s)": [1.26], "H29–Ti(s)": [2.12]}, "own_bonds_Å": {"Ti1–C2": 2.23, "Ti1–C6": 2.39, "Ti1–C8": 2.42, "C6–C8": 1.41, "Ti1–C10": 2.41, "C8–C10": 1.42, "Ti1–C12": 2.4, "C10–C12": 1.42, "Ti1–C14": 2.39, "C6–C14": 1.42, "C12–C14": 1.41, "Ti1–C16": 2.42, "Ti1–C18": 2.39, "C16–C18": 1.41, "Ti1–C20": 2.38, "C18–C20": 1.42, "Ti1–C22": 2.4, "C20–C22": 1.41, "Ti1–C24": 2.41, "C16–C24": 1.42, "C22–C24": 1.42, "Ti1–N26": 2.19}, "bader_charge_e": 0.06, "bader_charges_e": {"Ti1": 1.65, "C2": -0.4, "C6": -0.14, "C8": -0.1, "C10": -0.14, "C12": -0.14, "C14": -0.13, "C16": -0.1, "C18": -0.14, "C20": -0.13, "C22": -0.14, "C24": -0.14, "N26": -1.21}, "work_function_eV": {"clean": 3.18, "with_it": 2.83}, "d_band_centre_of_the_bonded_atoms_when_clean_eV": 0.79, "moment_of_the_cell_μB": 0.63, "largest_move_of_a_slab_atom_Å": 0.08, "wavenumbers_cm-1": "1226i 32 41 45 55 61 68 70 152 197 220 233 241 242 263 279 282 321 331 362 387 429 429 439 586 587 594 596 602 734 747 755 779 790 792 794 795 806 828 829 830 835 869 885 896 899 1001 1005 1010 1013 1042 1049 1054 1056 1060 1128 1129 1248 1250 1270 1330 1361 1365 1367 1372 1409 1426 1428 1434 1434 1446 1510 2881 2970 2979 3085 3086 3127 3129 3134 3138 3150 3152 3158 3166 3347 3436", "structure_Å": "Ti1 0.00 0.00 4.03; C2 0.92 1.53 2.68; H3 1.42 2.36 3.20; H4 1.67 1.01 2.07; H5 0.10 1.96 2.07; C6 -0.97 1.49 5.63; H7 -0.34 1.98 6.37; C8 -1.31 2.01 4.36; H9 -0.97 2.96 3.94; C10 -2.13 1.06 3.70; H11 -2.56 1.17 2.70; C12 -2.33 -0.04 4.59; H13 -2.93 -0.92 4.39; C14 -1.61 0.23 5.77; H15 -1.58 -0.41 6.65; C16 2.39 -0.22 4.34; H17 3.07 0.52 3.92; C18 1.78 -0.15 5.62; H19 1.93 0.64 6.35; C20 0.97 -1.30 5.78; H21 0.39 -1.56 6.66; C22 1.06 -2.07 4.59; H23 0.55 -3.02 4.41; C24 1.93 -1.39 3.70; H25 2.22 -1.73 2.70; N26 -0.70 -1.17 2.32; H27 -1.72 -1.26 2.36; H28 -0.30 -2.11 2.37; H29 -0.28 -0.48 1.19; Ti(s) -1.14 -1.90 -0.14; N(s) -0.01 -0.02 0.04"}}, "notes": ["Whatever has over nine atoms other than H is in a wider cell than the rest. Each energy is taken against its own cell's clean slab."], "run_times": ["a search for a fragment's poses with the learned potential PET-MAD (149 atoms): 1,292 s on 16 vCPUs (Intel Xeon).", "a search for a step's saddles with the learned potential PET-MAD (149 atoms): 2,190 s on 16 vCPUs (Intel Xeon).", "rev-vdW-DF2 search for a saddle and its ends in our DFT code, with the learned potential PET-MAD choosing the steps, 2 runs (149 atoms): 2,528 to 5,006 s each on 16 vCPUs (AMD EPYC, Intel Xeon).", "rev-vdW-DF2 relaxation of a slab in our DFT code (120 atoms): 53 s on 16 vCPUs (AMD EPYC).", "rev-vdW-DF2 single point on a slab in our DFT code, with a search for lower electronic states, 3 runs (120 to 149 atoms): 42 to 694 s each on 16 vCPUs (AMD EPYC).", "r²SCAN+rVV10 single point on a slab in our DFT code, with a search for lower electronic states, 2 runs (120 to 149 atoms): 413 to 514 s each on 16 vCPUs (AMD EPYC, Intel Xeon).", "optB88-vdW single point on a slab in our DFT code, with a search for lower electronic states, 2 runs (120 to 149 atoms): 58 to 379 s each on 16 vCPUs (AMD EPYC).", "RPBE single point on a slab in our DFT code, with a search for lower electronic states, 2 runs (120 to 149 atoms): 42 to 279 s each on 16 vCPUs (AMD EPYC).", "searches for saddles and their ends with a learned potential, and not DFT (149 atoms): 27 s on one shared H100.", "rev-vdW-DF2 force constants of an adsorbate by finite differences in our DFT code, 5 runs (149 atoms): 1,284 to 2,106 s each on 16 vCPUs (AMD EPYC)."]}